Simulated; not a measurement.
{"formula": "Pb3Bi2Se2S4", "space_group": "R-3m", "property": "relaxed structure and formation energy", "method": {"name": "r²SCAN+rVV10", "program": "dft", "known_error": "On layered crystals in our tests, it missed measured formation enthalpies by 0.08 eV per atom and volumes by 1.9% on average. Its competing phases and elements may have used any of our builds. Put on one zero, their energies agreed within 0.13 meV per atom in nine of ten, but about one magnetic run in fifty ended in another state."}, "notes": ["A learned potential took the relaxation's first steps, and DFT finished it. No distortion of lower symmetry was looked for, except any that an order of spins or orbitals brings, so the crystal may be unstable against one.", "The values with spin–orbit coupling rest on a further run, with no atom moved. All the others leave it out. In our tests on four compounds of Pb, formation energies lay 0.12 eV per atom below measured enthalpies on average without the coupling, and 0.03 below with it.", "The hull is built from a list of measured and predicted phases of these elements, in the same method. Most of those were relaxed by a learned potential and then loosely by DFT, which in a few left the potential's cell as it was.", "Without spin–orbit coupling, which lowers free atoms of Tl, Pb, Bi and Po, the cohesive energy is too high.", "A label such as Pb1 counts that element's sites, in the structure's order.", "The formation energy is relative to fcc Pb, rhombohedral Bi, trigonal Se and orthorhombic S₈.", "Our list of phases has no other structure of this formula, so none was compared.", "Its two gaps alone don't show whether spin–orbit coupling has inverted the bands.", "Without spin–orbit coupling, the gap in r²SCAN+rVV10 of a compound of Pb, Bi or Po can be far wider than the real one, as it is in PbTe and Bi₂Te₃.", "With spin–orbit coupling a gap in r²SCAN+rVV10 is usually too narrow, unless the bands are inverted, so it needn't be nearer the real one than the gap without."], "caution": "Some of these results are doubtful; see the notes after them.", "values": {"formation_energy_eV_per_atom": -0.568, "energy_above_hull_meV_per_atom": 5, "cohesive_energy_eV_per_atom": 3.49, "band_gap_eV": 0.66, "gap_is_direct": true, "least_direct_gap_eV": 0.66, "density_g_per_cm3": 7.4, "volume_Å3_per_atom": 27.03, "magnetic_order": "none", "formation_energy_with_spin_orbit_eV_per_atom": -0.455, "band_gap_with_spin_orbit_eV": 0.15, "least_direct_gap_with_spin_orbit_eV": 0.15, "dimensions_of_bonding": 2, "is_polar": false, "nearest_neighbours_Å": {"Bi–Se": 2.85, "Pb–S": 2.95}, "neighbours": {"Pb1": "6 S at 2.96 Å [PbS₆ octahedron]", "Pb2": "6 S (3 at 2.95 and 3 at 2.97 Å) [PbS₆ octahedron]", "Bi": "3 Se at 2.85 Å and 3 S at 3.00 Å", "Se": "3 Bi at 2.85 Å", "S1": "3 Pb at 2.95 Å and 3 Bi at 3.00 Å", "S2": "6 Pb (3 at 2.96 and 3 at 2.97 Å)"}, "lowest_mixture_of_other_formulas": [{"formula": "PbBi2S4", "space_group": "Pnma", "share_of_atoms": 0.636, "formation_energy_eV_per_atom": -0.519, "structure_is_from": "the Materials Project"}, {"formula": "PbSe", "space_group": "Fm-3m", "share_of_atoms": 0.364, "formation_energy_eV_per_atom": -0.669, "structure_is_from": "the Materials Project"}], "energy_above_that_mixture_meV_per_atom": 5}, "structure": {"cell": {"a": 4.149, "c": 59.847}, "sites": [["Pb", "3a", 0, 0, 0], ["Pb", "6c", 0, 0, 0.275], ["Bi", "6c", 0, 0, 0.4507], ["Se", "6c", 0, 0, 0.1902], ["S", "6c", 0, 0, 0.0872], ["S", "6c", 0, 0, 0.3624]], "relaxed_in": "r²SCAN+rVV10", "before_relaxation": {"source": "a guess, made by putting other elements into another crystal's structure, and relaxing or resizing it with learned potentials", "space_group": "R-3m", "cell": {"a": 4.185, "c": 60.255}, "sites": [["Pb", "3a", 0, 0, 0], ["Pb", "6c", 0, 0, 0.2753], ["Bi", "6c", 0, 0, 0.4499], ["Se", "6c", 0, 0, 0.1913], ["S", "6c", 0, 0, 0.0865], ["S", "6c", 0, 0, 0.3623]]}}, "notes_on_the_results": {"notes": ["With a gap as narrow as this crystal's, r²SCAN+rVV10 can put the wrong valley lowest, as it does in Ge.", "Through its 6 S, Pb1 shares edges with 12 Pb, and corners with 6 Pb (Pb–S–Pb 180°). Through its 6 S, Pb2 shares edges with 9 Pb and 3 Bi, and corners with 3 Pb (Pb–S–Pb 180°) and 3 Bi. Through its 3 Se and 3 S, Bi shares edges with 3 Pb and 6 Bi, and corners with 3 Pb.", "The strongest bonds, judged by their lengths, form layers, and the shortest contact between those is Se–Se at 3.69 Å.", "The relaxed crystal is itself among the listed phases, one built by analogy with a form of Pb₃Bi₂Te₂S₄.", "No moments survive from a start with parallel spins.", "The band gap is direct, at the zone-boundary point k = (0, 0, 1.5). Here k is in the reciprocal axes of the conventional cell."]}, "run_times": {"relaxation_and_ground_state": ["The learned potential PET-MAD, first guess at the structure, which DFT may not use (11 atoms): 11 s on 4 vCPUs (AMD EPYC).", "r²SCAN+rVV10 single point, 2 runs (11 atoms, 49 k-points): 10 s and 16 s (spin-polarised) on 4 vCPUs (Intel Xeon).", "r²SCAN+rVV10 relaxation (11 atoms, 49 k-points, 6 steps): 26 s on 4 vCPUs (Intel Xeon).", "r²SCAN+rVV10 relaxation, 2 runs (11 atoms): 9 s (100 k-points, 5 steps) and 12 s (169 k-points, 2 steps) on 16 vCPUs.", "r²SCAN+rVV10 single point with band energies (11 atoms, 100 k-points, bands at 48 k-points): 7 s on 16 vCPUs (AMD EPYC).", "r²SCAN+rVV10 single point with band energies (11 atoms, 100 k-points, bands at 3 k-points): 11 s on 4 vCPUs (Intel Xeon).", "r²SCAN+rVV10+SOC single point with band energies, 2 runs (11 atoms, 49 k-points): 9 s (bands at 7 k-points) and 19 s (with a search for the band edges over many further k-points) on 16 vCPUs (AMD EPYC).", "Together these used 20 vCPU-minutes."]}}